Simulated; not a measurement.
{"series": "added Br (1/2 for each (1×1) cell), on bare fcc (110) faces of the class: metal", "what_changes": "the material, and with it the slab's cell and thickness", "about": "These values are gathered from the members' own records, and the series may have further members that aren't given here. A pair of members is compared in the methods that have both. The methods disagree on it if two put it in opposite orders, each by more than any stated margin, and it's otherwise too close to tell if one is within that margin. Signs are counted likewise. A percentage is null where the mean size is within the margin. Agreement between methods doesn't show that they're right.", "quantities": [{"quantity": "the mean energy of 1/2 Br₂(g) → Br(surface), in eV", "methods_and_checks": ["r²SCAN+rVV10, on the lowest structures that a search on learned potentials and DFT's relaxations found. A mean or a change counts from the starting surface. RPBE and rev-vdW-DF2 are single points on the r²SCAN+rVV10 structures and lattice, and of those only rev-vdW-DF2 has dispersion. The cell keeps the untreated lattice, so a modified layer can be strained. Energies have no zero-point, thermal or spin–orbit terms, and none is a barrier. Against measurements, r²SCAN+rVV10 overbound atoms on metals by a mean 12% of their bonds (28% for halogens), where RPBE erred by 5%, and its shifts of levels were off by 38%. Both missed our marks."], "members": [{"member": "bare Al(110), at 4.4 per nm²", "note": "The added atoms lie on the surface, and break none of its back bonds.", "r²SCAN+rVV10": -2.18, "RPBE": -1.69, "rev-vdW-DF2": -1.99}, {"member": "bare Cu(110), at 5.6 per nm²", "note": "The added atoms lie on the surface, and break none of its back bonds.", "r²SCAN+rVV10": -2.41, "RPBE": -1.62, "rev-vdW-DF2": -2.06}], "agreement": {"margin": 0.03, "all methods": {"on_each_member's_sign": {"agree": 2, "disagree": 0}, "on_each_pair's_order": {"agree": 0, "disagree": 1}}, "RPBE against r²SCAN+rVV10": {"on_each_member's_sign": {"agree": 2, "disagree": 0}, "on_each_pair's_order": {"agree": 0, "disagree": 1}, "mean_difference": 0.64, "mean_absolute_difference_as_percent_of_the_mean_size": 27.9, "mean_absolute_difference_in_changes_between_members_as_percent_of_their_mean_size": 130.4}, "rev-vdW-DF2 against r²SCAN+rVV10": {"on_each_member's_sign": {"agree": 2, "disagree": 0}, "on_each_pair's_order": {"agree": 1, "disagree": 0}, "mean_difference": 0.27, "mean_absolute_difference_as_percent_of_the_mean_size": 11.8, "mean_absolute_difference_in_changes_between_members_as_percent_of_their_mean_size": 69.6}}}, {"quantity": "the change of the work function, in eV", "methods_and_checks": ["r²SCAN+rVV10, on the lowest structures that a search on learned potentials and DFT's relaxations found. A mean or a change counts from the starting surface. RPBE and rev-vdW-DF2 are single points on the r²SCAN+rVV10 structures and lattice, and of those only rev-vdW-DF2 has dispersion. The cell keeps the untreated lattice, so a modified layer can be strained. Energies have no zero-point, thermal or spin–orbit terms, and none is a barrier. Against measurements, r²SCAN+rVV10 overbound atoms on metals by a mean 12% of their bonds (28% for halogens), where RPBE erred by 5%, and its shifts of levels were off by 38%. Both missed our marks."], "members": [{"member": "bare Al(110), at 4.4 per nm²", "r²SCAN+rVV10": 0.82, "RPBE": 0.79, "rev-vdW-DF2": 0.81}, {"member": "bare Cu(110), at 5.6 per nm²", "r²SCAN+rVV10": 1.14, "RPBE": 1.1, "rev-vdW-DF2": 0.95}], "agreement": {"margin": 0.03, "all methods": {"on_each_member's_sign": {"agree": 2, "disagree": 0}, "on_each_pair's_order": {"agree": 1, "disagree": 0}}, "RPBE against r²SCAN+rVV10": {"on_each_member's_sign": {"agree": 2, "disagree": 0}, "on_each_pair's_order": {"agree": 1, "disagree": 0}, "mean_difference": -0.035, "mean_absolute_difference_as_percent_of_the_mean_size": 3.6, "mean_absolute_difference_in_changes_between_members_as_percent_of_their_mean_size": 3.1}, "rev-vdW-DF2 against r²SCAN+rVV10": {"on_each_member's_sign": {"agree": 2, "disagree": 0}, "on_each_pair's_order": {"agree": 1, "disagree": 0}, "mean_difference": -0.1, "mean_absolute_difference_as_percent_of_the_mean_size": 10.2, "mean_absolute_difference_in_changes_between_members_as_percent_of_their_mean_size": 56.3}}}]}